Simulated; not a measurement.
{"material": "AgSbO₃/YGa₀.₅Lu₀.₅O₃ on SrTiO₃(001)", "family": "junctions of perovskite oxides", "design": {"substrate": "SrTiO3", "face": "001", "first": "AgSbO3", "second": "YGa0.5Lu0.5O3"}, "method": "PAW at 520 eV. Each layer is relaxed in r²SCAN as a strained bulk crystal. Its band edges are those of a dielectric-dependent hybrid, which is PBE0 with its share of exact exchange set once to the inverse of the layer's electronic permittivity in r²SCAN. r²SCAN adds the shifts from a finer k-mesh and from spin–orbit coupling. The potentials at the atoms of an r²SCAN superlattice line up the two layers, whose middles are held while the interfaces relax, and the barriers are the mean of its two interfaces'.", "check_against_measurements": {"summary": "The barrier for holes was compared with five measured junctions (Schafranek et al., 2011; Treske et al., 2015; Baniecki et al., 2017; Kim et al., 2019; Hoffmann et al., 2026), which are too few for a verdict. Two of the five are photoemission values that their authors think 0.3 and 0.4 eV too small, and two more junctions were left out since laboratories disagree. Its mean error was 0.58 eV in a value, more than the measured values' mean size of 0.34 eV, and 0.43 eV in a change between two junctions, which beats predicting no change (0.73 eV) only through one of the five. Two barriers calculated as 1.1 eV were measured as 0.16 and 0.30 eV, and one calculated as −0.54 eV as 0.15 eV. HSE06, which hadn't been chosen beforehand, did better on the same five, with 0.37 eV in a value and 0.16 eV in a change. The barrier for electrons did worse than predicting no change, with a mean error of 1.2 eV on six junctions, whose values were derived from valence offsets and gaps, or from tunnelling fits that their authors call underestimates (Kim et al., 2017 and 2019; Cho et al., 2021). Alloys and the gaps are unchecked.", "properties": {"barrier for holes": {"bar": "missed, with too few cases, an error in a change of 0.43 eV, against a bar of 0.35 and 0.73 for predicting no change, and an error in a value of 0.58 eV, against a bar of 0.17", "least_change_taken_as_resolved": "0.75 eV"}}, "failed": {"barrier for electrons": "an error in a change of 0.83 eV, against a bar of 0.13 and 0.27 for predicting no change"}}, "no_result": "The superlattice has next to no gap in r²SCAN, so electrons cross between its layers, and its potential doesn't give the offsets.", "run_times": ["r²SCAN relaxation of a strained layer in the DFT code, 4 runs (20 atoms): 33 to 107 s each on 16 vCPUs (AMD EPYC, Intel Xeon).", "r²SCAN bands and permittivity of a strained layer in the DFT code, 2 runs (20 atoms): 142 to 161 s each on 16 vCPUs (AMD EPYC, Intel Xeon).", "r²SCAN, HSE06, dielectric-dependent hybrid and spin–orbit levels of a strained layer in the DFT code, 2 runs (20 atoms): 164 to 198 s each on 16 vCPUs (Intel Xeon).", "r²SCAN relaxation of the superlattice (120 atoms): 791 s on 16 vCPUs (Intel Xeon)."]}